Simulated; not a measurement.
{"formula": "Sm3Au3Bi4", "space_group": "I-43d", "property": "refractive index and optical absorption", "method": {"name": "r²SCAN+rVV10 by independent particles, moved to HSE06's gap, without excitons, local fields, phonons or spin–orbit coupling", "program": "our DFT code"}, "notes": ["Coordinates of k are in the reciprocal axes of the conventional cell.", "The remaining notes are on the crystal's structure and ground state.", "Sm is calculated as trivalent, with its 4f electrons held in the core, so their moment and levels are left out. Its PAW file is pslibrary's, regenerated with an added f projector that was set by agreement with VASP.", "Sm's empty 4f level may really lie below the conduction band, and narrow the gap.", "Without spin–orbit coupling, the gap in r²SCAN+rVV10 of a compound of Pb, Bi or Po can be far wider than the real one, as it is in PbTe and Bi₂Te₃."], "caution": "Some of these results are doubtful; see the notes after them.", "structure": {"cell": {"a": 10.136}, "sites": [["Sm", "12a", 0.375, 0, 0.25], ["Au", "12b", 0.875, 0, 0.25], ["Bi", "16c", 0.0896, 0.0896, 0.0896]], "relaxed_in": "r²SCAN+rVV10", "starting_structure": "a calculated one from the Materials Project"}, "values": {"refractive_index_at_long_wavelengths": 5.21, "electronic_permittivity": 27.1, "refractive_index_at_589_nm": 4.77, "abbe_number": null, "onset_of_direct_absorption_at_1_per_μm_eV": 1.1, "onset_above_band_gap_eV": 0.33, "onset_of_direct_absorption_at_10_per_μm_eV": 1.21, "direct_absorption_at_589_nm_per_μm": 69, "efficiency_of_an_ideal_solar_cell_0.5_μm_thick_by_direct_absorption_percent": 20.8}, "ground_state": {"method": "r²SCAN+rVV10", "program": "our DFT code", "energy_above_hull_meV_per_atom": 0, "magnetic_order_without_4f_moments": "none"}, "notes_on_the_results": {"notes": ["Every transition is moved up by 0.19 eV, which makes the least direct gap 0.85 eV, as in HSE06. The band gap in HSE06 is 0.77 eV, and without phonons nothing is absorbed between the two.", "The transition across r²SCAN+rVV10's least direct gap, at a point near k = (0.58, 0, 0), is weak: its Kane energy 2|p|²/m is 0.11 eV, as a mean over polarisations. That is summed over the 2 transitions within about 0.03 eV of the lowest. The first transition at that point whose mean Kane energy is 1 eV or more lies 0.44 eV higher.", "Up to 8 eV, the mean ε₂, smoothed by 0.1 eV, has a peak of 42 at 1.9 eV.", "Light of 589 nm lies above the direct gap, so the index there is the real part of a complex one, which we haven't tested and which can change fast with the wavelength. The index doesn't rise from 656 nm to 486, where it is 5.68 and 3.95, so it has no Abbe number.", "Sunlight (AM1.5G) offers 56.4 mA/cm² above the band gap of 0.77 eV, of which a film 500 nm thick on a mirror, with no reflection at its front, absorbs 46.6 by direct transitions. With only the radiative loss of a perfect absorber with that gap, a film's efficiency would be 20.8%.", "With Bi, spin–orbit coupling could lower the edge by anything from almost nothing to about 1.2 eV, and no value from this spectrum is corrected for that. If p, d or f levels of Au and Bi form a band edge, spin–orbit coupling mixes them, which can brighten a weak or forbidden transition, though not one that parity forbids. The 4f electrons of Sm are held in the core, so every transition from or to them is missing, and the real crystal can absorb light below these onsets.", "Spin–orbit coupling, which is left out, may take much of so narrow a gap or invert it, which would make this spectrum's edge false.", "The onsets share the error of HSE06's gap. We have no test on a narrow gap among heavy atoms with 4f electrons in the core, and in our tests on 56 compounds of Tl, Pb or Bi, HSE06 without spin–orbit coupling missed the measured gap by 0.5 eV on average, and was usually too wide.", "The remaining notes are on the crystal's structure and ground state.", "A further run in VASP shows that spin–orbit coupling may open, close or invert a gap in the ground state."], "on_the_method": {"known_error": "We have no test with 4f electrons held in the core, and in our tests on 54 other crystals with direct gaps over 1.2 eV, it missed the refractive index measured below the gap by 3% on average."}}, "run_times": {"this_property": ["Our DFT code, HSE06 single point with band energies (20 atoms, 3×3×3 k-mesh, bands at 3 k-points): 5.5 min on 16 vCPUs (Intel Xeon).", "Our DFT code, r²SCAN+rVV10 single point with independent-particle optics, 2 runs (20 atoms, 4×4×4 k-mesh): 71 s (1 k-point for the optics, 61 empty bands) and 8.8 min (124 empty bands, k·p interpolation between the k-points) on 4 vCPUs (AMD EPYC).", "Together these used 2.1 vCPU-hours."]}}